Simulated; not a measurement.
{"property": "capture of carriers at a defect's level", "host": "α-Al₂O₃", "formula": "Al2O3", "space_group": "R-3c", "defect": "vanadium (V, which isn't a vacancy) on a site of Al", "symbol": "V_Al", "level": "(0/-1)", "series": ["Capture at the levels of V_Al in α-Al₂O₃", "Capture at the (0/-1) level of V_Al in α-Al₂O₃, alone and with a neighbouring defect", "Capture at the (0/-1) level of defects on a site of Al in α-Al₂O₃", "Capture at the (0/-1) level of V on a cation's site, in several hosts"], "method": "Every value is calculated by DFT, and not measured, in our plane-wave PAW DFT code. Each is under its method's name: the screened hybrid HSE06; DD-r²SCAN, which is r²SCAN with a share of 1/ε∞ = 0.322 of unscreened exact exchange; the middle-range hybrid HISS; or plain r²SCAN, whose gap is too narrow. The cell has 190 sites, on r²SCAN's lattice, with one mean-value k-point and smooth cutoffs centred on 510 eV (HSE06 and HISS) and 540 eV (DD-r²SCAN and r²SCAN). Each charge's start came from a search of many sites, shapes and spins in r²SCAN and HSE06. HSE06 relaxed those starts. To find two states that a downhill path joins, one charge's structure is then given the other charge and relaxed. Each method relaxed both states at those spins, and followed each along the line through the minima, with closed shells kept unpolarised. Lower electronic states were searched for at both minima's structures, and not at the other points. The points take a looser SCF tolerance than the default, which moved a test's energy by under 0.2 meV. Where the carrier leaves its orbital on the defect, the difference of the two curves is extended as a straight line. Levels have Kumagai and Oba's correction (Phys. Rev. B 89, 195205), and count from that method's own band edges. The ions beyond the cell are added, as a second vibration that a point charge displaces, to the relaxation energies, Huang–Rhys factors, light, barriers and cross-sections. Cross-sections follow Alkauskas, Yan and Van de Walle (Phys. Rev. B 90, 075202), on each method's anharmonic curves. All take HSE06's electron–phonon coupling with the bands within 26 meV of the edge, uncorrected for the cell's charge, and a point charge's Sommerfeld factor at HSE06's harmonic mean mass. That analysis is by our own code. There is no spin–orbit coupling, dispersion term, vibrational entropy or narrowing of the gap by vibrations.", "lab_check": {"result": "This kind missed most of the marks that were set before it was compared with measurements. Only its levels passed. The figures are HSE06's, mostly for Si, Ge and GaN, and no gate oxide or silicon nitride was checked.", "levels": "Passed in HSE06 and DD-r²SCAN, and missed in the other two. 55 of 57 were found, and missed by 0.13 eV on average (10% of the gap), and by up to 0.67. DD-r²SCAN's missed by 0.13, HISS's by 0.18 and r²SCAN's by 0.28. Differences within a host missed by 0.14 eV, which is 90% of their mean size, though those over 0.2 eV had the right sign in 93% of pairs. The only three in oxides (Ga₂O₃ and ZnO) were all about 0.4 eV too shallow (34 to 71% of their depth). HSE06's gaps of GaN and AlN are 8% too narrow, and the other hybrids' 5 to 16% too wide. Oxides' gaps may be further off.", "relaxation_energies": "Missed. 20 were too large by 0.17 eV on average (53% of the measured mean), as an offset and not a factor, and the other hybrids' were larger still. In GaN about 0.07 eV of that comes from how the measured ones are defined. Changes within a host were good to 28%, and those over 0.1 eV had the right sign in 96% of pairs. Ten phonon energies were 37% too low, largely as they leave out the ions beyond the cell.", "light": "Missed. All 16 energies were too low, by 0.45 eV on average (17%; DD-r²SCAN's missed by 12% and HISS's by 11%) and by up to 1.3 in ZnO, though changes over 0.2 eV within a host all had the right sign. Ten widths in GaN were within 11% on average, but their order was unreliable.", "cross_sections": "Missed badly. 30 of 44 got a value. The 16 that release under three times their relaxation energy were off by a median factor of 10, and by up to 10⁵. The other 14 were off by a median factor of about 6,000, and by up to 10¹⁰ or more, nearly all too low, as were all 7 at attractive centres.", "barriers": "Missed. The cross-sections' own had a value for only 11, which missed by 0.02 eV on average, or as much as their size. Of the 16 classical barriers on the curves, 8 were under 0.1 eV, and the rest were 0.12 to 2.3 eV. So a high barrier or a small cross-section here doesn't show that the real capture is slow."}, "known_error": "A random sample, of 69 levels of 25 defects, was repeated in HSE06 in a cell about twice as large, at one k-point. In gaps over 2 eV the levels moved by 0.3% of the gap on average, the relaxation energies by 1.5% of their mean and the barriers by 5% of theirs. In narrower gaps those were 1.3%, 7% and 27%, the last mostly in a few cases. Cross-sections typically moved under twofold, but at worst by over 10⁵ (in Ge). By the later, fuller set of those repeats, about one in nine distances between the minima, and one in seven Huang–Rhys factors, moved by 10% or more. Searching 26 crossings in all coordinates changed their barriers by about 20% of their mean, and lowered 5 by over 0.1 eV. In a small cell, VASP's HSE06 repeated 172 sums of the two relaxation energies to 0.3% of their mean in the wider gaps, and to 0.5% in the narrower. In one more it ended in another electronic state, and was 55% higher. A barrier that rests on an extended curve is rough. Searching 47 defects again, with three times the random moves, found a state that was over 0.1 eV lower at 5 of their 154 stable charges (3%), all in oxides.", "definitions": "Q is the mass-weighted distance along the straight line from the higher charge's minimum (x = 0) to the lower's (x = 1). A charge's relaxation energy is its energy at the other's structure above its own minimum. Its phonon energy is from the cell's curvature along Q about that minimum, and its Huang–Rhys factor counts the phonons in its relaxation. A barrier on the curves is the least classical energy at which the two states meet, with the carrier at its band's edge. Tunnelling or a crossing off the line can make a real activation energy far lower, and a repulsive centre's field adds to it. Marcus's is (released − λ)²/4λ, for the mean relaxation energy λ, where the two are within twofold. A capture is inverted if it releases more than the final charge's relaxation energy. Light's energies are vertical ones, between the level and that band's edge. They're given where they lie in the gap and both charges keep the carrier on the defect, and don't show that it glows. A width is at half height, for a Gaussian. It takes one vibration along the line for all those in the cell, and so is narrower than they would give wherever soft and stiff ones both take part. A cross-section is for direct capture by many phonons alone, into one final structure, and is the coefficient over √(3kT/m), with the density-of-states mass. It leaves out capture through excited or hydrogen-like states, other vibrations, Auger capture and light, so a real one can be far larger. The carrier is taken to be in its band, though many oxides trap holes by themselves. A host's atom between the sites, with an empty site beside it, has sometimes just swung aside by about 1 Å, with its bonds whole. A small v is a vacancy.", "band_gap_eV": {"HSE06": 8.11, "DD-r²SCAN": 10.15, "HISS": 9.45, "r²SCAN": 7.15}, "level_above_valence_band_eV": {"HSE06": 5.09, "DD-r²SCAN": 5.91, "HISS": 5.56, "r²SCAN": 4.35}, "distance_between_the_minima_u½Å": {"HSE06": 0.97, "DD-r²SCAN": 0.99, "HISS": 0.99, "r²SCAN": 0.94}, "longest_move_of_an_atom_Å": {"HSE06": 0.08, "DD-r²SCAN": 0.09, "HISS": 0.09, "r²SCAN": 0.08}, "part_of_each_relaxation_energy_from_ions_beyond_the_cell_eV": 0.39, "states": [{"charge": 0, "net_spin_μB": 2, "structure_in_HSE06": "One V lies on a 6-fold site of Al, with 6 O at 1.94 to 2.03 Å.", "relaxation_energy_eV": {"HSE06": 1.16, "DD-r²SCAN": 1.23, "HISS": 1.23, "r²SCAN": 1.12}, "phonon_energy_meV": {"HSE06": 84, "DD-r²SCAN": 85, "HISS": 85, "r²SCAN": 84}, "Huang_Rhys_factor": {"HSE06": 13.0, "DD-r²SCAN": 13.0, "HISS": 13.0, "r²SCAN": 12.0}}, {"charge": -1, "net_spin_μB": 3, "structure_in_HSE06": "One V lies on a 6-fold site of Al, with 6 O at 2.03 to 2.08 Å and 1 Al at 2.63 Å.", "relaxation_energy_eV": {"HSE06": 1.16, "DD-r²SCAN": 1.23, "HISS": 1.23, "r²SCAN": 1.12}, "phonon_energy_meV": {"HSE06": 82, "DD-r²SCAN": 83, "HISS": 83, "r²SCAN": 82}, "Huang_Rhys_factor": {"HSE06": 13.0, "DD-r²SCAN": 14.0, "HISS": 14.0, "r²SCAN": 13.0}}], "electron_capture": {"reaction": "V_Al(0) + e⁻ → V_Al(-1)", "centre": "neutral", "energy_released_eV": {"HSE06": 3.03, "DD-r²SCAN": 4.24, "HISS": 3.88, "r²SCAN": 2.8}, "Marcus's_barrier_eV": {"HSE06": 0.75, "DD-r²SCAN": 1.85, "HISS": 1.43, "r²SCAN": 0.63}, "emitted_light_eV": {"HSE06": 1.87, "DD-r²SCAN": 3.01, "HISS": 2.65, "r²SCAN": 1.67}, "its_width_at_0_K_eV": {"HSE06": 0.77, "DD-r²SCAN": 0.79, "HISS": 0.79, "r²SCAN": 0.76}, "absorbed_light_that_frees_the_carrier_eV": {"HSE06": 4.19, "DD-r²SCAN": 5.47, "HISS": 5.12, "r²SCAN": 3.91}, "direct_multiphonon_cross_section_at_300_K_cm²": {"HSE06": 1.1e-20, "DD-r²SCAN": "under 1e-24", "HISS": 4.5e-24, "r²SCAN": 5.3e-20}, "in_HSE06": {"coupling_eV_per_u½Å": 0.018, "coupling_taken_at": "V_Al(-1)", "Sommerfeld_factor_at_300_K": 1.0, "coefficient_at_300_K_cm³_per_s": 2e-13, "cross_section_cm²": {"150 K": 1.1e-20, "450 K": 1.9e-20}, "its_activation_energy_near_300_K_eV": 0.02}}, "hole_capture": {"reaction": "V_Al(-1) + h⁺ → V_Al(0)", "centre": "attractive", "energy_released_eV": {"HSE06": 5.09, "DD-r²SCAN": 5.91, "HISS": 5.56, "r²SCAN": 4.35}, "barrier_on_the_curves_eV": {"HSE06": "over 2.5", "DD-r²SCAN": "over 2.5", "HISS": "over 2.5"}, "Marcus's_barrier_eV": {"HSE06": "over 2.5", "DD-r²SCAN": "over 2.5", "HISS": "over 2.5", "r²SCAN": 2.33}, "emitted_light_eV": {"HSE06": 3.93, "DD-r²SCAN": 4.68, "HISS": 4.33, "r²SCAN": 3.24}, "its_width_at_0_K_eV": {"HSE06": 0.76, "DD-r²SCAN": 0.78, "HISS": 0.79, "r²SCAN": 0.75}, "absorbed_light_that_frees_the_carrier_eV": {"HSE06": 6.25, "DD-r²SCAN": 7.14, "HISS": 6.79, "r²SCAN": 5.48}, "doubts_on_the_cross_section": "In HSE06 the capture releases over three times its relaxation energy, where one vibration gives far too little, and other routes usually take over. An attractive centre often captures much faster through its hydrogen-like states.", "direct_multiphonon_cross_section_at_300_K_cm²": {"HSE06": "under 1e-24", "DD-r²SCAN": "under 1e-24", "HISS": "under 1e-24", "r²SCAN": "under 1e-24"}, "in_HSE06": {"coupling_eV_per_u½Å": 0.03, "coupling_taken_at": "V_Al(0)", "Sommerfeld_factor_at_300_K": 15.0}}, "agreement_between_methods": {"the_level_lies": {"in the gap's upper half": "HSE06, DD-r²SCAN, HISS and r²SCAN"}, "the_lower_barrier_on_the_curves_is": {"the electron's": "HSE06, DD-r²SCAN, HISS and r²SCAN"}, "the_electron's_capture_is": {"inverted": "HSE06, DD-r²SCAN, HISS and r²SCAN"}, "the_hole's_capture_is": {"inverted": "HSE06, DD-r²SCAN, HISS and r²SCAN"}, "range_of_λ_among_the_hybrids_as_percent_of_its_mean": 6}, "atoms_in_HSE06": {"orbital_that_takes_the_carrier": "By Löwdin's projections at x = 0.5 and one k-point, which can make like atoms differ, it has 89% on V1 (mostly d), and 0% on the half of the atoms that is furthest from the defect.", "bonds_and_near_distances_that_change_most_Å_from_0_to_-1": ["O1–V1 1.942 → 2.027", "O2–V1 1.942 → 2.027", "O3–V1 1.942 → 2.027", "O1–Al1 1.925 → 1.864", "O2–Al2 1.925 → 1.864", "O3–Al3 1.925 → 1.864"], "columns": "atom | place at x = 0, in Å from the defect's middle | move to x = 1, in Å | moments at x = 0 and 1, in μB | Bader charges likewise", "nearest_atoms": ["V1 | 0.00 0.00 0.00 | 0.00 0.00 -0.01 | 1.76 2.54 | 1.98 1.49", "O1 | 1.74 -0.12 0.86 | 0.08 -0.02 0.02 | 0.03 0.05 | -1.61 -1.68", "O2 | -0.97 -1.45 0.86 | -0.06 -0.06 0.02 | 0.03 0.05 | -1.61 -1.68", "O3 | -0.77 1.56 0.86 | -0.02 0.08 0.02 | 0.03 0.05 | -1.61 -1.68", "O4 | 0.73 1.30 -1.38 | 0.01 0.04 -0.05 | 0.02 0.04 | -1.64 -1.68", "O5 | 0.76 -1.28 -1.38 | 0.03 -0.03 -0.05 | 0.02 0.04 | -1.64 -1.68", "O6 | -1.49 -0.01 -1.38 | -0.04 -0.01 -0.05 | 0.02 0.04 | -1.64 -1.68", "Al1 | 2.40 -1.37 2.16 | 0.01 0.01 -0.01 | 0.00 0.01 | 2.59 2.59", "Al2 | -2.39 -1.39 2.16 | 0.01 -0.01 -0.01 | 0.00 0.01 | 2.59 2.59", "Al3 | -0.01 2.76 2.16 | -0.01 0.00 -0.01 | 0.00 0.01 | 2.59 2.59"]}, "curves_in_HSE06": {"columns": "x | Q in u½Å | the cell's energy in eV above its own minimum, of V_Al(0) | of V_Al(-1). Brackets mark a point that the curve leaves out, as one charge's electrons are changing their state there or before it, and a dash one that wasn't obtained.", "points": ["-1.77 | -1.71 | 2.608 | (5.988)", "-1.31 | -1.26 | 1.406 | 4.182", "-0.86 | -0.83 | 0.606 | 2.709", "-0.42 | -0.41 | 0.144 | 1.567", "0.00 | 0.00 | 0.000 | 0.767", "0.25 | 0.24 | 0.049 | 0.429", "0.50 | 0.48 | 0.194 | 0.190", "0.75 | 0.72 | 0.434 | 0.047", "1.00 | 0.97 | 0.766 | 0.000", "1.43 | 1.38 | 1.546 | 0.138", "1.90 | 1.83 | 2.687 | 0.597", "2.38 | 2.30 | 4.166 | 1.396", "2.89 | 2.79 | 6.054 | 2.596"]}, "host_crystal": {"primitive_cell_Å": ["-4.7596 0.0000 0.0000", "2.3798 -4.1219 0.0000", "-2.3798 1.3740 4.3321"], "supercell_matrix": [[-2, -3, -1], [0, 2, -1], [3, 0, -1]], "nearest_image_Å": 12.7, "means_over_directions_in_r²SCAN": {"optical_permittivity": 3.1, "static_permittivity": 10.1, "mean_longitudinal_optical_phonon_meV": 108}, "masses_of_one_band_and_valley_in_HSE06": {"electron": {"density_of_states": 0.38, "harmonic_mean": 0.38}, "hole": {"density_of_states": 2.1, "harmonic_mean": 0.9}}}, "run_times": ["HSE06 relaxation and search for lower electronic states in our DFT code, 2 runs (190 atoms): 382 to 495 s each on 32 vCPUs (AMD EPYC, Intel Xeon).", "HSE06 relaxation and search for lower electronic states in our DFT code (190 atoms): 35 s on one H100.", "HSE06 in our DFT code: both charges' relaxations, the points of both curves, and the searches for lower electronic states (190 atoms): 195 s on one H100.", "HSE06 relaxation of the perfect supercell, and band edges in the primitive cell, in our DFT code (190 atoms): 22 s on one H200.", "HSE06 electron–phonon couplings with the band edges in our DFT code (190 atoms): 155 s on one H100.", "DD-r²SCAN in our DFT code: both charges' relaxations, the points of both curves, and the searches for lower electronic states (190 atoms): 248 s on one H100.", "DD-r²SCAN relaxation of the perfect supercell, and band edges in the primitive cell, in our DFT code (190 atoms): 14 s on one H200.", "HISS in our DFT code: both charges' relaxations, the points of both curves, and the searches for lower electronic states (190 atoms): 256 s on one H100.", "HISS relaxation of the perfect supercell, and band edges in the primitive cell, in our DFT code (190 atoms): 28 s on one H200.", "r²SCAN in our DFT code: both charges' relaxations, the points of both curves, and the searches for lower electronic states (190 atoms): 882 s on 32 vCPUs (AMD EPYC 9755).", "r²SCAN relaxation of the perfect supercell, and band edges in the primitive cell, in our DFT code (190 atoms): 12 s on 32 vCPUs (AMD EPYC)."]}